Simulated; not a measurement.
{"formula": "CrB2", "space_group": "P6/mmm", "property": "Bader charges", "method": {"name": "r²SCAN, with Bader's analysis of the density", "program": "our DFT code", "known_error": "In our tests on over 100 crystals, our DFT code's and VASP's mean charges of an element differed by 0.01 e in the median, and by about 0.3 e at most, in perchlorates, where our DFT code's match a calculation with all the electrons."}, "notes": ["A Bader charge is not an oxidation state: in a salt it's usually smaller, and in an alloy it also counts how the atoms share the space.", "Our own script averages the atoms' charges, and gives any maximum of the density on a bond between two like atoms of a non-metal or metalloid to those atoms.", "Electrons between the atoms, as in an electride, count as an atom's unless the density has a maximum there.", "The remaining notes are on the crystal's structure and ground state.", "A non-collinear magnetic order, of which none was calculated, may be lower.", "r²SCAN can give a metal moments that are too large, or that the real one lacks, and can choose the wrong order."], "caution": "The crystal's structure or ground state is in some doubt; see the notes after the results.", "values": {"mean_charges_e": {"Cr": 1.14, "B": -0.57}, "mean_basin_volumes_Å3": {"Cr": 8.3, "B": 7.6}}, "structure": {"cell": {"a": 2.964, "c": 3.082}, "sites": [["Cr", "1a", 0, 0, 0], ["B", "2d", "1/3", "2/3", 0.5]], "relaxed_in": "r²SCAN", "starting_structure": "a measured one from the Crystallography Open Database"}, "ground_state": {"method": "r²SCAN", "program": "our DFT code", "energy_above_hull_meV_per_atom": 0, "magnetic_order": "antiferromagnetic"}, "notes_on_the_results": {"notes": ["The remaining notes are on the crystal's structure and ground state.", "In its magnetic order, a distortion strains the crystal by up to 0.5%, which is averaged out in the structure that is given."]}, "run_times": {"this_property": ["Our DFT code, r²SCAN single point with Bader charges (6 atoms, 1,848 k-points, spin-polarised): 17 s on 4 vCPUs (AMD EPYC)."]}}